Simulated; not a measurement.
{"formula": "RbAlW2O8", "space_group": "P-3m1", "property": "band gap", "method": {"name": "HSE06, without phonons or spin–orbit coupling, but for the values that name the coupling", "program": "dft"}, "notes": ["The change that spin–orbit coupling makes to the gap is from HSE06 made self-consistent with it."], "structure": {"cell": {"a": 5.585, "c": 7.458}, "sites": [["Rb", "1a", 0, 0, 0], ["Al", "1b", 0, 0, 0.5], ["W", "2d", "1/3", "2/3", 0.2775], ["O", "2d", "1/3", "2/3", 0.0443], ["O", "6i", 0.1578, 0.8422, 0.3514]], "relaxed_in": "r²SCAN", "starting_structure": "a calculated one from the Open Quantum Materials Database"}, "values": {"band_gap_eV": 6.31, "gap_type": "direct", "valence_top_at": "Γ", "conduction_bottom_at": "Γ", "least_direct_gap_eV": 6.31, "band_gap_with_spin_orbit_eV": 6.28, "least_direct_gap_with_spin_orbit_eV": 6.28}, "ground_state": {"method": "r²SCAN", "program": "dft", "energy_above_hull_meV_per_atom": 14, "band_gap_eV": 5.21, "band_gap_with_spin_orbit_eV": 5.17, "magnetic_order": "none"}, "notes_on_the_results": {"on_the_method": {"known_error": "In our tests on 35 oxides of early transition metals to which it gave over 4 eV, HSE06's gap was always wider than the measured one, mostly an edge of absorption, by 1.0 eV on average."}}, "run_times": {"this_property": ["HSE06 single point with band energies (12 atoms, 36 k-points, bands at 3 k-points): 10 s on 16 vCPUs (AMD EPYC).", "HSE06 single point (12 atoms, 18 k-points): 5 s on 16 vCPUs (AMD EPYC).", "HSE06+SOC single point (12 atoms, 18 k-points): 28 s on 16 vCPUs (Intel Xeon).", "Together these used 11 vCPU-minutes."]}}